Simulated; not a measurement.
{"formula": "C14H10O4", "space_group": "P2/c", "property": "band gap", "method": {"name": "HSE06, without phonons or spin–orbit coupling, but for the values that name the coupling", "program": "dft", "known_error": ""}, "notes": ["Coordinates of k are in the reciprocal axes of the conventional cell."], "values": {"band_gap_eV": 3.25, "gap_type": "indirect", "valence_top_at": "zone-boundary point k = (0.5, 0, 0)", "conduction_bottom_at": "zone-boundary point k = (0.5, 0.5, 0)", "least_direct_gap_eV": 3.7, "least_direct_gap_at": "zone-boundary point k = (0.5, 0, 0)", "band_gap_with_spin_orbit_eV": 3.25}, "structure": {"cell": {"a": 6.433, "b": 3.587, "c": 23.048, "beta": 102.82}, "sites": [["C", "4g", 0.0175, 0.1161, 0.2195], ["C", "4g", 0.0862, 0.0978, 0.1035], ["C", "4g", 0.108, 0.221, 0.3861], ["C", "4g", 0.1419, 0.2305, 0.3284], ["C", "4g", 0.2116, 0.0061, 0.7084], ["C", "4g", 0.2462, 0.0152, 0.6511], ["C", "4g", 0.2811, 0.6555, 0.9356], ["H", "4g", 0.1105, 0.0912, 0.0585], ["H", "4g", 0.2934, 0.3318, 0.3216], ["H", "4g", 0.3335, 0.1049, 0.7456], ["H", "4g", 0.3722, 0.3761, 0.5207], ["H", "4g", 0.3958, 0.1172, 0.6429], ["O", "4g", 0.2481, 0.2799, 0.4889], ["O", "4g", 0.4443, 0.496, 0.427]], "relaxed_in": "r²SCAN+rVV10", "starting_structure": "a measured one from the Crystallography Open Database"}, "ground_state": {"method": "r²SCAN+rVV10", "program": "dft", "energy_above_hull_meV_per_atom": 169, "band_gap_eV": 2.57, "magnetic_order": "none"}, "notes_on_the_results": {"notes": ["Spin–orbit coupling doesn't change the gap in r²SCAN on this structure, and so is taken not to change HSE06's.", "The remaining notes are on the crystal's structure and ground state.", "Its volume ends 8% smaller than in the measured structure from which it began. The calculation leaves out thermal and zero-point expansion."]}, "run_times": {"this_property": ["HSE06 single point with band energies (56 atoms, 24 k-points, bands at 4 k-points): 25 s on 32 vCPUs (AMD EPYC).", "r²SCAN single point, 2 runs (56 atoms): 9 s (20 k-points) and 10 s (80 k-points) on 16 vCPUs (AMD EPYC).", "r²SCAN single point with band energies, 2 runs (56 atoms, 20 k-points): 14 s (bands at 50 k-points) and 16 s (bands at 61 k-points) on 16 vCPUs (AMD EPYC).", "r²SCAN+SOC single point with band energies (56 atoms, 20 k-points, with a search for the band edges over many further k-points): 18 s on 16 vCPUs (AMD EPYC).", "Together these used 31 vCPU-minutes.", "Of these, the runs added for a study of the band edges with spin–orbit coupling (methods run: r²SCAN, r²SCAN+SOC) used 18 vCPU-minutes.", "A calculation may also rest on runs that weren't added for it."]}}